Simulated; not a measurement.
{"formula": "C4H6EuN3O7", "space_group": "P3_221", "property": "effective masses", "method": {"name": "r²SCAN+rVV10 without spin–orbit coupling or phonons, as the bare bands' conductivity masses, averaged over each edge's carriers at 300 K", "program": "The DFT code and BoltzTraP2 26.3.1"}, "notes": ["A carrier's mass is the harmonic mean over directions.", "The distance to the next band is the least at one k-point, among the states within 0.1 eV of the edge.", "The masses are averaged over magnetic domains.", "A density-of-states mass is that of one band with both spins which would hold as many carriers.", "Spin–orbit coupling on its heavy atoms can change the masses markedly.", "The moments are held in their order, which a real crystal may have lost at 300 K. Another order, even of nearly the same energy, can halve or double a heavy mass.", "Values are capped at 50 mₑ. A heavier mass is only rough, and the interpolation's noise can make it far too light.", "The remaining notes are on the crystal's structure and ground state.", "r²SCAN puts Eu's filled 4f levels too high, which narrows the gap of a compound of divalent Eu or closes it, and its volume can be 5% too small. It also binds trivalent Eu too weakly, by about 0.6 eV for each Eu atom beyond its usual error, in our test against measurement.", "Beside the open 4f shell of trivalent Ce, Eu or Yb, the gap in r²SCAN+rVV10 usually opens at the 4f levels, and was 4 to 8 times too narrow in our tests on five oxides.", "r²SCAN+rVV10 can choose the wrong magnetic order, or give one to a crystal that really has none."], "caution": "Some of these results are doubtful; see the notes after them.", "structure": {"cell": {"a": 8.711, "c": 9.732}, "sites": [["Eu", "3a", 0.2253, 0, "2/3"], ["C", "6c", 0.0412, 0.7121, 0.3972], ["C", "6c", 0.098, 0.6219, 0.4952], ["O", "3b", 0.7553, 0, "1/6"], ["O", "6c", 0.0621, 0.465, 0.4768], ["O", "6c", 0.1823, 0.7122, 0.5992], ["O", "6c", 0.3387, 0.5209, 0.6656], ["N", "3a", 0.9263, 0, "2/3"], ["N", "6c", 0.0647, 0.8716, 0.433], ["H", "6c", 0.073, 0.721, 0.8909], ["H", "6c", 0.2893, 0.5986, 0.6489], ["H", "6c", 0.1322, 0.5368, 0.0181]], "relaxed_in": "r²SCAN+rVV10", "starting_structure": "a measured one from the Crystallography Open Database"}, "values": {"electron_mass_mₑ": 37, "electron_masses_by_direction_mₑ": {"in the ab plane": 25, "along c": "over 50"}, "electron_density_of_states_mass_mₑ": 8.1, "effective_density_of_conduction_states_at_300_K_per_cm3": 5.7e+20, "conduction_bottom_at": "Γ", "distance_to_the_next_conduction_band_of_its_spin_eV": 0.01, "distance_to_the_conduction_bottom_of_the_other_spin_eV": 0.1, "hole_mass_mₑ": 27, "hole_masses_by_direction_mₑ": {"in the ab plane": 20, "along c": "over 50"}, "hole_density_of_states_mass_mₑ": 8.6, "effective_density_of_valence_states_at_300_K_per_cm3": 6.3e+20, "valence_top_at": "M", "distance_to_the_next_valence_band_of_its_spin_eV": 0.06, "distance_to_the_valence_top_of_the_other_spin_eV": 0.04}, "ground_state": {"method": "r²SCAN+rVV10", "program": "dft", "energy_above_hull_meV_per_atom": 148, "magnetic_order": "ferrimagnetic", "kind_of_order_is_decided_in_this_method": false}, "notes_on_the_results": {"notes": ["Electrons, whose edge lies at Γ: 25.4 mₑ in the ab plane and 690 along c, with a harmonic mean of 37.5. Their density-of-states mass, that of one band with both spins which would hold as many carriers as all their valleys do, is 8.07 mₑ. At the edge's own wavevector, the next band of its spin lies 0.08 eV higher. Among the states within 0.1 eV of the edge, that vertical distance falls to about 0.01 eV. The other spin's edge lies about 0.10 eV higher.", "Holes, whose edge lies at M: 19.6 mₑ in the ab plane and 100 along c, with a harmonic mean of 26.8. Their density-of-states mass, that of one band with both spins which would hold as many carriers as all their valleys do, is 8.56 mₑ. At the edge's own wavevector, the next band of its spin lies 0.14 eV lower. Among the states within 0.1 eV of the edge, that vertical distance falls to about 0.06 eV. The other spin's edge lies about 0.04 eV lower.", "HSE06 puts the conduction bottom at M, so the electrons' masses may differ from these.", "HSE06 puts the valence top at K, so the holes' masses may differ from these.", "The gap of these bands, 0.52 eV, is well under HSE06's, 2.72, so their edges may be other states than the real ones, or have other shapes.", "The remaining notes are on the crystal's structure and ground state.", "The crystal's relaxation moved far from the starting structure.", "Its Eu has a moment of about 6 μB, which marks it as trivalent, or nearly so. The real trivalent ion has no moment in its ground state, since its orbital moment, which is left out here, cancels its spin. r²SCAN+rVV10 also puts its one empty majority-spin 4f level at or just above the Fermi level, which closes any real gap or makes it far too narrow.", "The magnetic order is undecided, since the lowest states are too close to rank with confidence.", "Relaxing the crystal in its magnetic order failed or led to another order, so its structure is not its own minimum."], "on_the_method": {"known_error": "We have no test on magnets or on bands as narrow as its electrons' and holes', whose masses depend strongly on the functional, and whose real carriers often hop as small polarons."}}, "run_times": {"this_property": ["r²SCAN+rVV10 single point with band energies, with its SCF unconverged, 6 runs (63 atoms, 100 k-points, spin-polarised): from 12 min (bands at 40 k-points) to 22 min (bands at 160 k-points) on 16 vCPUs (AMD EPYC), summing to 1.7 h.", "r²SCAN+rVV10 single point with band energies, 6 runs (63 atoms, 100 k-points, spin-polarised): from 13 min (bands at 39 k-points) to 25 min (bands at 160 k-points) on 32 vCPUs, summing to 1.8 h.", "BoltzTraP2, band interpolation and Boltzmann transport (63 atoms, 24 bands, 39 irreducible k-points): 7 s on 4 vCPUs (AMD EPYC).", "Together these used 84 vCPU-hours."]}}